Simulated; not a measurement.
{"formula": "AgCuGeSe3", "space_group": "Cc", "property": "piezoelectric response", "method": {"name": "r²SCAN, from the Berry phases and stresses of strained cells, the Born charges and the vibrations at Γ, at 0 K", "program": "dft", "known_error": "In our tests of r²SCAN on three crystals like wurtzite, d₃₃ was 2 to 20% from the measured one, and a soft crystal's coefficients, or those whose electrons' and atoms' parts largely cancel, can be much further off."}, "notes": ["The coefficients are the independent ones of one domain, in Voigt's notation, with x along a and y in the plane of a and b. e is for a held strain, and d for a free crystal. Both change sign in the inverted crystal.", "The remaining notes are on the crystal's structure and ground state.", "r²SCAN puts Cu's and Ag's filled d levels too high, so such a compound's gap is typically 0.6 to 1.1 eV too narrow, and can close."], "caution": "Some of these results are doubtful; see the notes after them.", "structure": {"cell": {"a": 7.029, "b": 12.172, "c": 7.079, "beta": 111.36}, "sites": [["Ag", "4a", 0, 0.2505, 0], ["Cu", "4a", -0.0023, 0.0849, 0.4864], ["Ge", "4a", 0.0222, 0.417, 0.5151], ["Se", "4a", 0.3703, 0.0724, 0.6349], ["Se", "4a", 0.3823, 0.4305, 0.6252], ["Se", "4a", 0.4028, 0.2474, 0.103]], "relaxed_in": "r²SCAN", "starting_structure": "a calculated one from the Materials Project"}, "values": {"largest_longitudinal_e_C_per_m2": null, "largest_longitudinal_d_pC_per_N": null, "largest_shear_d_pC_per_N": null, "size_of_hydrostatic_d_pC_per_N": null, "largest_longitudinal_g_mV_m_per_N": null, "largest_thickness_coupling_k2_percent": null, "largest_shear_thickness_coupling_k2_percent": null, "largest_clamped_film_e31f_C_per_m2": null, "largest_harvesting_figure_GPa": null, "e_C_per_m2": null, "d_pC_per_N": null}, "ground_state": {"method": "r²SCAN", "program": "dft", "energy_above_hull_meV_per_atom": 20, "magnetic_order": "none"}, "notes_on_the_results": {"notes": ["Those differ slightly, which adds to the error of any difference between the runs, and can by itself fail a check.", "The numbers that follow are only as calculated, and are too unsure to count as results. In r²SCAN the gap is only 0.09 eV, under our limit of 0.1 eV, below which the response to a field may not be converged.", "Piezoelectric stress coefficients, with x along a and y in the plane of a and b: e₁₁ = 0.14, e₁₂ = −0.05, e₁₃ = −0.03, e₁₅ = −0.06, e₂₄ = 0.03, e₂₆ = −0.09, e₃₁ = 0.08, e₃₂ = 0.06, e₃₃ = 0.17 and e₃₅ = −0.04 C/m².", "Elastic constants, with the atoms free and no field: C₁₁ = 92.7, C₁₂ = 45.1, C₁₃ = 38.3, C₂₂ = 101, C₂₃ = 40.9, C₃₃ = 91.7, C₄₄ = 16.2, C₅₅ = 19.3, C₆₆ = 21.6, C₁₅ = 6.6, C₂₅ = −10.3, C₃₅ = −0.8 and C₄₆ = −6.4 GPa.", "The longitudinal e is largest in size along (x, y, z) = (−0.15, 0.00, 0.99), at +0.18 C/m². Of that, +0.80 comes from the electrons with the atoms held, and −0.62 from the atoms' shifts, to which the vibration at 190 cm⁻¹ (50% Se, 32% Cu and 17% Ge, by kinetic energy) gives −0.32.", "A plate's most nearly longitudinal thickness vibration has a coupling k² of up to 0.2%, with the plate's normal along (x, y, z) = (−0.17, 0.00, 0.98). Along it, the static permittivity with the cell held is 23.9, and the stiffness against stretching is 91 GPa. A shear thickness vibration's k² is up to 0.4%, with the normal along (x, y, z) = (0.93, 0.34, 0.14). Its motion is along (x, y, z) = (−0.29, 0.53, 0.80), with an e of 0.10 C/m² in size and a stiffness at zero field of 13.9 GPa. The static permittivity along that normal is 18.5.", "In a film that its substrate holds in the plane, the transverse coefficient e₃₁,f, which is the charge on its faces for a stretch in the plane, is up to 0.19 C/m² in size, with the film's normal along (x, y, z) = (0.69, 0.52, 0.50). With that normal, e₃₁,f is +0.19 C/m² for a stretch along (x, y, z) = (0.70, −0.33, −0.63), against +0.02 for one across that. Of the +0.19, −0.06 comes from the electrons with the atoms held, and +0.25 from the atoms' shifts. The harvesting figure e₃₁,f²/ε is up to 0.20 GPa, with the normal along (x, y, z) = (0.69, 0.57, 0.44), where the film's relative permittivity is 19.9.", "In size, the largest longitudinal d is 3.9 pC/N, along (x, y, z) = (−0.97, 0.00, 0.24). The largest voltage coefficient g of a plate with electrodes on its faces, which is d over the free crystal's permittivity, both along its normal, is 24.0 mV m/N, along (x, y, z) = (−0.98, 0.00, 0.22). The largest shear coefficient of any cut is 7.0 pC/N in size, with the field along (x, y, z) = (0.94, 0.26, 0.20), and the shear in a plane that contains the field. The hydrostatic coefficient, which is the polarisation that an equal pressure on all sides gives, is 1.8 pC/N in size.", "The electrons' and the atoms' parts largely cancel, so e and the figures that follow from it are rough.", "A run warned that its k-mesh is coarse for the Berry phase, since the states at two neighbouring points overlap by only 0.57. So e and the figures that follow from it may be off, by an amount that we haven't tested."]}, "run_times": {"this_property": ["r²SCAN DFPT Γ-point phonons, permittivity and Born charges with their ground state (12 atoms, 135 k-points, further k-points of its own for the field's response): 3.7 min on 16 vCPUs (AMD EPYC).", "r²SCAN single point with Berry-phase polarisation, 5 runs (12 atoms, 7×7×7 k-mesh): 2.2 to 4.1 min each on 16 vCPUs (AMD EPYC), summing to 14 min.", "r²SCAN single point with Berry-phase polarisation, 4 runs (12 atoms, 7×7×7 k-mesh): 31 to 46 s each on 16 vCPUs, summing to 2.7 min.", "Together these used 5.5 vCPU-hours."]}}